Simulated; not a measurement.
{"formula": "SrCoRuO6", "space_group": "P312", "property": "surface energy and band edges", "of": {"face": "(1 1 -2 0)", "termination": "2 O, with O at 0.42 Å beneath it as cut"}, "method": {"name": "r²SCAN+U (U = 2.3 eV on Co) on a slab", "program": "dft", "known_error": "Magnets with a gap are untested, and on ten faces of other crystals ionisation energies were on average 0.8 eV too low in r²SCAN and 0.4 eV off in HSE06, and up to 1.7 and 1.1 too low. No slab in those tests had a U."}, "notes": ["The slab was started in the crystal's magnetic order, and no other was tried at the face.", "The moments are sizes, for each element's outermost atoms, however deep those lie. Each is within a sphere whose radius is about 0.4 of its atom's shortest bond, so a change in that bond at the face changes the value by that alone.", "The cut breaks 4.3 Co–O (1.86 Å), 4.3 Ru–O (1.88 Å) and 4.3 Sr–O (2.53 Å) bonds per nm², for the two new faces together.", "With a U, the d or f electrons at a face may have several states, and no other was sought.", "The slab is bare and stoichiometric. A learned potential (PET-OMat) chose its cut and starting positions, from which r²SCAN+U relaxed it, with its middle held. A reconstruction may have been missed.", "The remaining notes are on the crystal's structure and ground state.", "r²SCAN+U can choose the wrong magnetic order, or give one to a crystal that really has none."], "caution": "Some of these results are doubtful; see the notes after them.", "values": {"surface_energy_J_per_m2": 0.7, "ionisation_energy_eV": 6.35, "electron_affinity_eV": 5.95, "gap_at_face_eV": 0.4, "tensile_surface_stress_averaged_over_directions_N_per_m": 0.8, "outer_atoms_move_out_from_slab_middle_A": {"O": {"least": -0.07, "greatest": 0.2}}, "moment_within_spheres_of_topmost_atoms_μB": {"Ru": 0.01}, "their_moment_within_spheres_in_the_crystal_μB": {"Ru": 0.58}}, "structure": {"cell": {"a": 5.022, "c": 5.294}, "sites": [["Sr", "1a", 0, 0, 0], ["Co", "1d", "1/3", "2/3", 0.5], ["Ru", "1f", "2/3", "1/3", 0.5], ["O", "6l", 0.0028, 0.3909, 0.698]], "relaxed_in": "r²SCAN+U (U = 2.3 eV on Co)", "starting_structure": "a calculated one from the Alexandria database", "slab": {"atoms": 126, "thickness_A": 17.6, "surface_cell": {"a": 8.7, "b": 10.59, "gamma": 90.0}}}, "ground_state": {"method": "r²SCAN+U", "program": "dft", "energy_above_hull_meV_per_atom": 50, "magnetic_order": "antiferromagnetic"}, "notes_on_the_results": {"notes": ["The surface energy isn't converged with thickness, or else the two slabs' spins or orbitals are in different states: a thinner slab gives 0.76 J/m².", "A calculation of the band edges in HSE06 failed, since the slab's spins changed in one of its runs.", "Another cut of this face gives 0.95 J/m².", "The remaining notes are on the crystal's structure and ground state.", "The crystal has moments on Ru, which has no U, and in our tests on such compounds the gap in r²SCAN+U was typically a third of HSE06's.", "The ground state leaves out spin–orbit coupling, which is strong on Ru, and can change or remove the moments, and with them the order and any gap."]}, "run_times": {"this_property": ["The learned potential PET-OMat, first guess at the structure, which DFT may not use (18 atoms): 10 s on 4 vCPUs (AMD EPYC).", "The learned potential PET-OMat, screening and relaxations of candidate slabs, 4 runs: from 3.4 min (at most 96 atoms, 1 face) to 8.6 min (at most 200 atoms, 5 faces) on 16 vCPUs, summing to 21 min.", "r²SCAN+U relaxation in a fixed cell, 14 runs (spin-polarised, cell with vacuum): from 2.7 min (72 atoms, 10 k-points, 7 steps) to 26 min (126 atoms, 9 k-points, 14 steps) on 16 vCPUs, summing to 2.1 h.", "r²SCAN+U single point, 26 runs (spin-polarised): from 18 s (18 atoms, 180 k-points) to 20 min (108 atoms, 44 k-points, cell with vacuum) on 16 vCPUs, summing to 2.8 h.", "r²SCAN+U single point with band energies, 4 runs (bands at 14 k-points, spin-polarised, cell with vacuum): from 8.9 min (126 atoms, 12 k-points) to 22 min (162 atoms, 8 k-points) on 16 vCPUs, summing to 55 min.", "r²SCAN+U single point with band energies, 2 runs (18 atoms, bands at 1 k-point, spin-polarised): 18 s (32 k-points) and 28 s (108 k-points) on 4 vCPUs (Intel Xeon).", "HSE06 single point with band energies (18 atoms, 32 k-points, bands at 4 k-points, spin-polarised): 77 s on 16 vCPUs (AMD EPYC).", "HSE06 single point, 3 runs (4 k-points, spin-polarised, cell with vacuum): from 13 min (108 atoms) to 35 min (90 atoms) on 16 vCPUs, summing to 63 min.", "HSE06 single point, 3 runs (spin-polarised, cell with vacuum): from 24 min (108 atoms, 4 k-points) to 60 min (72 atoms, 8 k-points) on 32 vCPUs (Intel Xeon), summing to 1.9 h.", "Together these used 175 vCPU-hours.", "These runs were for 6 cuts of its faces together."]}}